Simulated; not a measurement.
{"material": "Fm-3m PrH₂(111) on Fm-3m Ir(110)", "family": "joints between two conductors", "design": {"substrate": "Ir", "film": "PrH2", "fit": 1}, "method": "One abrupt interface between two stoichiometric slabs in vacuum, at 0 K, with the film strained to the substrate. Indices are on the axes of each space group's standard setting. Each crystal was relaxed beforehand in r²SCAN+rVV10 in VASP. The learned potential PET-MAD ranked its faces and endings, and with D3 chose the arrangement, and but for magnetic metals and some other magnets set the film's thinning and inner displacements and each slab's far face, which DFT holds as they are. r²SCAN+rVV10 in our DFT code (PAW, 480 eV, dipole correction) relaxed up to 6 Å on each side of the interface, and the same atoms of each slab alone, for up to three pairs of endings. The values are those of the pair with the highest work of separation less the cost of its two cuts, which is the potential's less what the bare slabs gain in DFT.", "check_against_measurements": {"summary": "The works were compared with published values for 30 pairs. The 6 pairs of solid elements, whose values rest on estimated surface energies, were 0.27 J/m² off (root mean square), but the 24 of a metal on a carbide, nitride or boride, mostly measured as liquid drops and then raised by 28% (the median by which the solid metals' calculated surface energies exceed their liquids' measured surface tensions), were 1.3 J/m² too high on average, and their differences hardly beat predicting none (1.15 against 1.26 J/m²). The work functions of 41 faces, nearly all of elements, were 0.31 eV off, and 0.11 eV too low on average. Works between other compounds, and the distance, are unchecked. About a fifth of the library was added after this comparison: most of its magnets, ordered alloys and semimetals, every crystal of over 24 atoms, and those with Pr, Nd or a noble gas.", "properties": {"work of separation": {"bar": "missed, with an error in a change of 1.18 J/m², against a bar of 0.45 and 1.44 for predicting no change", "least_change_taken_as_resolved": "1.45 J/m²"}, "contact potential": {"bar": "missed, with an error in a change of 0.41 eV, against a bar of 0.30 and 0.82 for predicting no change", "least_change_taken_as_resolved": "0.45 eV"}}}, "warnings": ["The 4f electrons of Pr are held in the core, as for a trivalent atom, by pslibrary's PAW files with an added f projector that was set by agreement with VASP.", "Nothing tests how far the two crystals would react in time, or whether this interface could be grown. Other faces, endings or oxygen contents can give very different values."], "substrate": {"formula": "Ir", "space_group": "Fm-3m", "lattice_lengths_A": [3.833, 3.833, 3.833], "face": "(110)", "cells_in_the_ending": 1, "outer_planes_before_relaxing": "Ir, Ir at 1.4 Å, Ir at 2.7 Å", "bare_work_function_eV": 5.07}, "film": {"formula": "PrH2", "space_group": "Fm-3m", "lattice_lengths_A": [5.542, 5.542, 5.542], "face": "(111)", "cells_in_the_ending": 1, "outer_planes_before_relaxing": "H, Pr at 0.8 Å, H at 1.6 Å", "on_the_relaxed_bare_face": "each element's outermost atom lies at a depth of 0.0 Å for H and 1.0 Å for Pr", "note": "The lattice lengths are the unstrained crystal's, and the bare levels the strained film's.", "bare_work_function_eV": 2.94}, "fit": "4 cells of PrH₂(111) on 5 of Ir(110), with [10-1] along [001], in 51.9 Å² and 93 atoms; the film is strained by −0.2% and −2.2% in the plane and +0.6% along its normal", "values": {"work_of_separation_J_per_m2": 3.45, "shortest_distance_across_A": 1.66, "contact_potential_eV": -2.13}, "standard_errors": {}, "definitions": {"work_of_separation_J_per_m2": "The energy to part the interface into two relaxed slabs, with the film still strained.", "shortest_distance_across_A": "The shortest distance between an atom of the substrate and one of the film.", "contact_potential_eV": "The film's work function less the substrate's, on the bare faces that join."}, "search": ["the learned potential PET-MAD, with D3's dispersion, relaxed 32 placings, and has a work of separation of 3.25 J/m² for this one", "PrH₂ ends, before relaxing and in one cell of its face, in H, Pr at 0.8 Å, H at 1.6 Å", "the potential has no spin, and was given La in place of Pr"], "other_endings": [], "bonding": "shortest distance across 1.66 Å (H–Ir, the film's atom first); contacts within 1.17 times their covalent radii and 0.7 Å of both atoms' shortest: H–Ir 7.7 per nm² at 1.66–1.69 Å, Pr–Ir 1.9 per nm² at 2.73 Å", "structure": {"cell_A": [[0.0, 3.833, 0.0], [-13.55, 0.0, 0.0], [0.0, 0.0, 38.4]], "symbols": "Ir Ir Ir Ir Ir Ir Ir Ir Ir Ir Ir Ir Ir Ir Ir Ir Ir Ir Ir Ir Ir Ir Ir Ir Ir Ir Ir Ir Ir Ir Ir Ir Ir Ir Ir Ir Ir Ir Ir Ir Ir Ir Ir Ir Ir H Pr H H Pr H H Pr H H Pr H H Pr H H Pr H H Pr H H Pr H H Pr H H Pr H H Pr H H Pr H H Pr H H Pr H H Pr H H Pr H", "substrate_atoms": 45, "positions_from_the_learned_potential_A": [[-10.84, 3.83, 7.26], [-9.48, 1.92, 8.46], [-10.84, 3.83, 9.85], [-9.48, 1.92, 11.23], [-10.84, 0.0, 12.55], [-9.5, 1.92, 13.9], [-10.86, 0.0, 15.28], [-9.48, 1.93, 16.58], [-10.77, 0.11, 17.94], [-8.13, 3.83, 7.26], [-6.77, 1.92, 8.46], [-8.13, 3.83, 9.85], [-6.77, 1.92, 11.23], [-8.13, 0.0, 12.55], [-6.75, 1.92, 13.91], [-8.12, 0.01, 15.2], [-6.79, 1.91, 16.61], [-8.16, 3.79, 17.82], [-5.42, 3.83, 7.26], [-4.06, 1.92, 8.46], [-5.42, 3.83, 9.85], [-4.06, 1.92, 11.23], [-5.42, 0.0, 12.55], [-4.05, 1.91, 13.93], [-5.4, 3.81, 15.3], [-4.09, 1.88, 16.7], [-5.51, 3.83, 17.99], [-2.71, 3.83, 7.26], [-1.35, 1.92, 8.46], [-2.71, 3.83, 9.85], [-1.35, 1.92, 11.23], [-2.71, 0.0, 12.55], [-1.36, 1.93, 13.94], [-2.71, 3.83, 15.35], [-1.35, 1.93, 16.7], [-2.73, 0.0, 18.03], [-13.55, 3.83, 7.26], [-12.19, 1.92, 8.46], [-13.55, 3.83, 9.85], [-12.19, 1.92, 11.23], [0.0, 0.0, 12.55], [-12.21, 1.91, 13.92], [-0.0, 0.0, 15.33], [-12.17, 1.92, 16.66], [-13.5, 3.77, 18.0], [-8.97, 2.82, 31.14], [-11.21, 2.83, 30.17], [-10.07, 0.91, 29.36], [-11.2, 2.83, 27.83], [-10.05, 0.91, 26.92], [-8.9, 2.83, 26.04], [-10.03, 0.92, 24.47], [-8.89, 2.84, 23.57], [-11.15, 2.82, 22.76], [-8.96, 2.94, 21.15], [-11.27, 2.64, 20.28], [-10.26, 0.71, 19.46], [-5.58, 0.91, 31.14], [-7.82, 0.91, 30.17], [-6.68, 2.82, 29.36], [-7.81, 0.91, 27.83], [-6.66, 2.83, 26.92], [-5.52, 0.91, 26.04], [-6.67, 2.81, 24.47], [-5.52, 0.88, 23.6], [-7.76, 0.92, 22.68], [-5.5, 0.75, 21.24], [-7.7, 1.12, 20.09], [-6.21, 3.2, 19.4], [-2.19, 2.82, 31.14], [-4.43, 2.83, 30.17], [-3.29, 0.91, 29.36], [-4.42, 2.83, 27.83], [-3.28, 0.91, 26.92], [-2.13, 2.83, 26.04], [-3.29, 0.93, 24.49], [-2.13, 2.85, 23.65], [-4.36, 2.79, 22.75], [-2.11, 3.05, 21.3], [-4.25, 2.56, 20.24], [-3.07, 0.6, 19.57], [-12.36, 0.91, 31.14], [-1.04, 0.91, 30.17], [-13.45, 2.82, 29.36], [-1.04, 0.91, 27.83], [-13.44, 2.83, 26.92], [-12.29, 0.91, 26.04], [-13.43, 2.83, 24.49], [-12.28, 0.9, 23.63], [-0.98, 0.95, 22.8], [-12.37, 0.76, 21.26], [-1.02, 1.17, 20.29], [-13.45, 3.12, 19.59]], "relaxed_positions_A": [[-10.84, 3.83, 7.26], [-9.48, 1.92, 8.46], [-10.84, 3.83, 9.85], [-9.48, 1.92, 11.23], [-10.84, 0.0, 12.55], [-9.49, 1.92, 13.9], [-10.85, 0.0, 15.26], [-9.49, 1.92, 16.58], [-10.77, 0.08, 17.91], [-8.13, 3.83, 7.26], [-6.77, 1.92, 8.46], [-8.13, 3.83, 9.85], [-6.77, 1.92, 11.23], [-8.13, 0.0, 12.55], [-6.76, 1.91, 13.91], [-8.12, 0.0, 15.22], [-6.8, 1.91, 16.63], [-8.17, 3.76, 17.84], [-5.42, 3.83, 7.26], [-4.06, 1.92, 8.46], [-5.42, 3.83, 9.85], [-4.06, 1.92, 11.23], [-5.42, 0.0, 12.55], [-4.06, 1.91, 13.93], [-5.41, 3.82, 15.3], [-4.08, 1.9, 16.69], [-5.52, 3.84, 17.96], [-2.71, 3.83, 7.26], [-1.35, 1.92, 8.46], [-2.71, 3.83, 9.85], [-1.35, 1.92, 11.23], [-2.71, 0.0, 12.55], [-1.36, 1.92, 13.94], [-2.71, 3.84, 15.33], [-1.35, 1.92, 16.7], [-2.73, 0.0, 18.0], [-13.55, 3.83, 7.26], [-12.19, 1.92, 8.46], [-13.55, 3.83, 9.85], [-12.19, 1.92, 11.23], [0.0, 0.0, 12.55], [-12.21, 1.91, 13.92], [-0.01, -0.01, 15.31], [-12.18, 1.91, 16.65], [-13.49, 3.79, 17.97], [-8.95, 2.89, 31.0], [-11.19, 2.89, 30.03], [-10.05, 0.97, 29.22], [-11.18, 2.9, 27.69], [-10.03, 0.98, 26.79], [-8.88, 2.89, 25.9], [-10.02, 1.01, 24.38], [-8.89, 2.95, 23.49], [-11.13, 2.87, 22.76], [-8.97, 3.09, 21.1], [-11.22, 2.66, 20.36], [-10.27, 0.73, 19.37], [-5.56, 0.98, 31.0], [-7.8, 0.98, 30.03], [-6.66, 2.89, 29.22], [-7.79, 0.98, 27.69], [-6.64, 2.89, 26.79], [-5.5, 0.98, 25.9], [-6.65, 2.87, 24.38], [-5.5, 0.94, 23.53], [-7.73, 1.03, 22.64], [-5.47, 0.82, 21.19], [-7.63, 1.35, 20.11], [-6.18, 3.36, 19.41], [-2.17, 2.89, 31.0], [-4.41, 2.89, 30.03], [-3.27, 0.97, 29.22], [-4.4, 2.9, 27.69], [-3.26, 0.98, 26.79], [-2.11, 2.89, 25.9], [-3.26, 0.99, 24.4], [-2.11, 2.93, 23.56], [-4.34, 2.85, 22.72], [-2.08, 3.07, 21.23], [-4.22, 2.61, 20.29], [-3.05, 0.64, 19.51], [-12.34, 0.98, 31.0], [-1.02, 0.98, 30.03], [-13.43, 2.89, 29.22], [-1.02, 0.98, 27.69], [-13.42, 2.89, 26.79], [-12.27, 0.98, 25.9], [-13.42, 2.88, 24.41], [-12.28, 0.95, 23.57], [-0.96, 1.01, 22.76], [-12.36, 0.79, 21.21], [-0.99, 1.18, 20.33], [-13.4, 3.13, 19.53]], "largest_force_eV_per_A": 0.041}, "run_times": ["structure search with the learned potential PET-MAD and D3 (93 atoms): 121 s on 16 vCPUs (AMD EPYC).", "r²SCAN+rVV10 relaxation of a slab in our DFT code, 3 runs (45 to 93 atoms): 67 to 232 s each on 16 vCPUs (AMD EPYC, Intel Xeon).", "r²SCAN+rVV10 single point of a slab in our DFT code, 3 runs (45 to 93 atoms): 33 to 242 s each on 16 vCPUs (AMD EPYC, Intel Xeon)."]}